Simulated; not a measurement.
{"formula": "Nb3S", "space_group": "I-42m", "property": "electric field gradients and quadrupole couplings", "method": {"name": "r²SCAN", "program": "dft", "known_error": "In our tests on 74 crystals, 83 quadrupole couplings of various elements lay typically 10% from the measured ones, and within 25% four times in five, though small ones can be far off."}, "notes": ["The gradients are for atoms at rest. Vzz is the tensor's principal value of largest size. A coupling is the size of eQVzz/h, for the isotope's tabulated quadrupole moment Q (Stone, IAEA, INDC(NDS)-0833, 2021). A site's number counts its element's sites in the structure's order."], "caution": "Some of these results are doubtful; see the notes after them.", "values": {"sites": {"Nb1": {"Vzz_1e21_V_per_m2": -7.39, "asymmetry": 0.48, "Vzz_axis": "at right angles to c", "isotope": "93Nb", "quadrupole_coupling_size_MHz": 57.2, "highest_NQR_line_MHz": 9.36}, "Nb2": {"Vzz_1e21_V_per_m2": 5.17, "asymmetry": 0.77, "Vzz_axis": "at right angles to c", "isotope": "93Nb", "quadrupole_coupling_size_MHz": 40.0, "highest_NQR_line_MHz": 6.33}, "Nb3": {"Vzz_1e21_V_per_m2": -6.2, "asymmetry": 0.4, "Vzz_axis": "at 73° to its shortest bond (to S)", "isotope": "93Nb", "quadrupole_coupling_size_MHz": 48.0, "highest_NQR_line_MHz": 7.89}, "S": {"Vzz_1e21_V_per_m2": -1.03, "asymmetry": 0.85, "isotope": "33S", "quadrupole_coupling_size_MHz": 1.73, "highest_NQR_line_MHz": 0.961}}}, "structure": {"cell": {"a": 10.343, "c": 4.869}, "sites": [["Nb", "8f", 0.3584, 0, 0], ["Nb", "8i", 0.0932, 0.0932, 0.2401], ["Nb", "8i", 0.1996, 0.1996, 0.7167], ["S", "8g", 0.2894, 0, 0.5]], "relaxed_in": "r²SCAN", "starting_structure": "a guess, made by putting other elements into another crystal's structure, and relaxing or resizing it with learned potentials"}, "ground_state": {"method": "r²SCAN", "program": "dft", "energy_above_hull_meV_per_atom": 49, "magnetic_order": "none"}, "notes_on_the_results": {"notes": ["By Löwdin's projections, Nb1's d orbitals hold 4.49 electrons, and dxy + dx²−y² − (dxz + dyz)/2 − dz² is −0.12, with z along the axis of Vzz; Nb2's d orbitals hold 4.31 electrons, and dxy + dx²−y² − (dxz + dyz)/2 − dz² is +0.17, with z along the axis of Vzz; Nb3's d orbitals hold 4.38 electrons, and dxy + dx²−y² − (dxz + dyz)/2 − dz² is −0.10, with z along the axis of Vzz. These counts move charge from anions to cations, so they compare only between sites with like neighbours, and to about 0.03 electron. A positive imbalance makes Vzz more positive, but uneven p orbitals, which aren't counted, often outweigh it.", "At S, a coarser mesh of k-points may change the gradient by up to a quarter, or by 0.04 × 10²¹ V/m² where it is small.", "Where the asymmetry is near 1, Vzz's sign and axis say little."]}, "run_times": {"this_property": ["r²SCAN single point with electric field gradients (16 atoms, 648 k-points): 17 s on 16 vCPUs (AMD EPYC).", "r²SCAN single point with electric field gradients (16 atoms, 320 k-points): 36 s on 4 vCPUs (AMD EPYC).", "r²SCAN single point (16 atoms, 320 k-points): 50 s on 4 vCPUs (AMD EPYC).", "Together these used 10 vCPU-minutes."]}}